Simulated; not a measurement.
{"property": "formation energy and charge levels of a defect in a 2D semiconductor or insulator", "host": "monolayer h-BN (honeycomb)", "formula": "BN", "defect": "the atoms of CH₂ on a site of N", "symbol": "CH₂_N", "series": ["Groups on a site of N, in monolayer h-BN, with what is put in changing", "Monolayers with CH₂ on the site of an anion, with the host changing"], "method": "Plane-wave PAW DFT in our DFT code, on a free-standing monolayer that repeats only in its plane, with no symmetry and no vibrations. r²SCAN+rVV10 made 82 rough relaxations in a cell of 50 sites at one k-point, from different sites, remade bonds, random moves and net spins, and from the lowest neutral shapes among 120 relaxations in the learned potential PET-MAD and in another. r²SCAN+rVV10 relaxed the lowest few at each charge in the main cell of 162 sites at Γ, and HSE06, which has no dispersion here, relaxed the lowest few of those, and each charge's shape at the next. r²SCAN+rVV10 also tried HSE06's lowest. rev-vdW-DF2 relaxed only r²SCAN+rVV10's lowest, or failing that HSE06's. Each of these three functionals has its own lattice, which is held. Forces were brought under 0.025 eV/Å. The charges from −2 to +2 were tried. The screened hybrid is a single point on HSE06's structure. It is r²SCAN with a share of exact exchange that follows the sheet's calculated screening, from 18% at short range to 100% at long range. Spin–orbit coupling is only in the values that name it, which are single points with any moment along the normal. Each listed charge's lowest state in the main cell was tested by our DFT code's search for lower electronic states. A charged cell is corrected to a lone defect by our own form of the dielectric-slab correction (after Komsa and others, Phys. Rev. X 4, 031044), with r²SCAN+rVV10's static polarisabilities and the far atoms' potentials.", "lab_check_and_known_error": "This kind missed its lab check for levels, sites and ionisation energies, and passed it for the type of doping. The levels were measured by tunnelling in Mo and W dichalcogenides on substrates, while these sheets are free, and are themselves uncertain by 0.1 to 0.35 eV. With spin–orbit shifts added, HSE06's one-electron levels missed 21 measured depths by 0.30 eV on average (14% of the gap, against a mark of 10%), mostly by being shallower, and ordered 87% of clearly different pairs rightly. Its charge transition levels missed 12 by 0.29 eV (15%), the screened hybrid's by 0.27 (14%), and both ordered only 55% rightly. HSE06 had the measured type of doping in 24 of 26 cases, and the site, shape or spin in 10 of 14, some of them measured on thicker crystals, and two hosts' ionisation energies missed by 3% on average. Before doubtful measurements were set aside those were 25 of 29, 10 of 15 and, for three hosts, 6%. No formation energy was checked against a measurement. In r²SCAN+rVV10, and mostly in Mo and W dichalcogenides, a cell about twice as large moved formation energies and levels by 0.02 eV on average (under 1% of the mean energy or gap), though a shallow carrier's can move by 0.2. In that functional VASP repeated 49 formation energies to 0.02 eV on average (0.7% of their mean size), and 99 levels to under 0.01 eV (0.3% of the gap). In 59 cases from across this kind, a search with three times the starts found an HSE06 state that was over 0.1 eV lower (4% of a typical gap) at 10 of 195 charges, by up to 0.85 eV, though at none in a Mo or W dichalcogenide.", "definitions": "A defect counts as named while its guests stay near their sites and no other atom leaves its own by most of a bond. Other defects of the same atoms, such as swaps, weren't searched in full. Charge transition levels are thermodynamic, between the lowest shapes and spins found at each charge, and include the weakly screened energy of charging a sheet in vacuum. Of the band gaps, only the screened hybrid's and G₀W₀'s have that energy too, so a level just beyond another method's edge (a negative depth) can be inside a free sheet's gap. The screened hybrid's depths can be a few tenths of an eV too large, as its gap is mostly wider than G₀W₀'s and lacks spin–orbit coupling. A substrate or a dielectric would narrow the gap, and make donors and acceptors shallower. A carrier spreads over the cell if its mean weight on the outer half of the atoms is over 60% of that on all. A charge that is only such a carrier isn't counted, and a method that doesn't hold a charge has no value for its levels. A defect that is positive at mid-gap acts as a donor, and one that is negative as an acceptor, while a neutral one may still be a deep trap. There two charges are given where a level lies within 0.1 eV, and a neutral defect's spread carrier counts as given up. The screening length is 2π times the in-plane polarisability. One-electron levels are Kohn–Sham eigenvalues above that method's valence band, aligned by the far atoms with no charge correction. They're among the ten bands on either side of the last filled one, less those that spread over the cell. Without spin or spin–orbit coupling each holds two electrons. HSE06's solid reservoirs have r²SCAN+rVV10's cells, which are scaled to its own minimum unless they hold layers, chains or molecules. In a limit that is rich in one of the host's elements, the monolayer sets the other's, and no further compound is considered. A method in which the monolayer is unstable against its elements has no such limits. Heights count from the bent sheet, and nearest atoms are in Å from the defect's middle, with z along the normal. Moments are Hirshfeld's. A small v is a vacancy.", "notes": ["The bottom of this sheet's conduction band is a weakly bound state near the vacuum level, so depths from it are less sure.", "In HSE06 and r²SCAN+rVV10 neutral CH₂_N is metastable, since the same atoms are lower as another defect, which is described at the end. No barrier between them was calculated, and no other neutral value is of that form.", "At the charge +2, r²SCAN+rVV10 didn't hold a further hole at the defect.", "At the charge -2, r²SCAN+rVV10 didn't hold a further electron at the defect."], "host_values": {"lattice_constants_Å": {"HSE06": [2.495], "r²SCAN+rVV10": [2.499], "rev-vdW-DF2": [2.509]}, "bonds_in_HSE06_Å": {"B–N": [1.44]}, "band_gap_eV": {"HSE06": 5.67, "screened hybrid": 7.72, "r²SCAN+rVV10": 5.21, "rev-vdW-DF2": 4.36, "r²SCAN+rVV10 with spin–orbit coupling": 5.21, "G₀W₀ from r²SCAN, on HSE06's structure": 7.34}, "valence_band_from_the_vacuum_eV": {"HSE06": -6.57, "screened hybrid": -7.85, "r²SCAN+rVV10": -6.04, "rev-vdW-DF2": -5.97, "r²SCAN+rVV10 with spin–orbit coupling": -6.04}, "static_screening_length_in_r²SCAN+rVV10_Å": 8.6, "formation_energy_eV_per_formula_unit": {"HSE06": -2.67, "r²SCAN+rVV10": -2.69, "rev-vdW-DF2": -2.55}}, "formation_energy_when_neutral_eV": {"caution": "Some of these results are doubtful; see the notes after them.", "from graphite, H₂ gas and N₂ gas": {"HSE06": 4.94, "r²SCAN+rVV10": 4.9, "rev-vdW-DF2": 4.72}, "on the two limits": "They are lower bounds, since a guest's own compounds with the host's elements may form first, which can raise them by several eV.", "B-rich, with C from graphite and H from H₂ gas": {"HSE06": 2.27, "r²SCAN+rVV10": 2.21, "rev-vdW-DF2": 2.17}, "N-rich, with C from graphite and H from H₂ gas": {"HSE06": 4.94, "r²SCAN+rVV10": 4.9, "rev-vdW-DF2": 4.72}, "notes_on_the_results": {"caution": ["At the charge 0 the same atoms were 0.5 eV lower as another defect, in HSE06, which isn't counted."]}}, "charge_with_the_Fermi_level_at_mid_gap": {"HSE06": "-1", "screened hybrid": "+1 or 0 or -1", "r²SCAN+rVV10": "-1", "rev-vdW-DF2": "-1"}, "charges_stable_within_the_gap": {"HSE06": [1, 0, -1], "screened hybrid": [1, 0, -1]}, "charge_transition_levels": [{"transition": "(+1/0)", "caution": "Some of these results are doubtful; see the notes after them.", "from_the_vacuum_eV": {"HSE06": -3.99, "screened hybrid": -4.06, "r²SCAN+rVV10": -4.22, "rev-vdW-DF2": -4.49, "r²SCAN+rVV10 with spin–orbit coupling": -4.22}, "above_the_valence_band_eV": {"HSE06": 2.58, "screened hybrid": 3.78, "r²SCAN+rVV10": 1.82, "rev-vdW-DF2": 1.48, "r²SCAN+rVV10 with spin–orbit coupling": 1.82}, "below_the_conduction_band_eV": {"HSE06": 3.09, "screened hybrid": 3.94, "r²SCAN+rVV10": 3.38, "rev-vdW-DF2": 2.88, "r²SCAN+rVV10 with spin–orbit coupling": 3.38}, "notes_on_the_results": {"caution": ["At the charge 0 the same atoms were 0.5 eV lower as another defect, in HSE06, which isn't counted."]}}, {"transition": "(0/-1)", "caution": "Some of these results are doubtful; see the notes after them.", "from_the_vacuum_eV": {"HSE06": -3.88, "screened hybrid": -3.95, "r²SCAN+rVV10": -3.77, "rev-vdW-DF2": -3.92, "r²SCAN+rVV10 with spin–orbit coupling": -3.77}, "above_the_valence_band_eV": {"HSE06": 2.69, "screened hybrid": 3.89, "r²SCAN+rVV10": 2.28, "rev-vdW-DF2": 2.05, "r²SCAN+rVV10 with spin–orbit coupling": 2.28}, "below_the_conduction_band_eV": {"HSE06": 2.98, "screened hybrid": 3.83, "r²SCAN+rVV10": 2.93, "rev-vdW-DF2": 2.31, "r²SCAN+rVV10 with spin–orbit coupling": 2.93}, "notes_on_the_results": {"caution": ["At the charge 0 the same atoms were 0.5 eV lower as another defect, in HSE06, which isn't counted."]}}], "agreement_of_the_methods": "HSE06, r²SCAN+rVV10 and rev-vdW-DF2 agree on the sign of the formation energy from the elements, and span 0.22 eV, or 4% of the largest. HSE06, screened hybrid, r²SCAN+rVV10 and rev-vdW-DF2 agree on its charge at mid-gap, though a level lies close to there. From the vacuum, the 4 functionals' (+1/0) levels span 0.50 eV, or 9% of HSE06's gap. From the vacuum, the 4 functionals' (0/-1) levels span 0.18 eV, or 3% of HSE06's gap.", "states": [{"charge": 1, "method": "HSE06", "net_spin_μB": 0, "structure": "One C lies 0.51 Å along the normal from a site of N, with 1 H at 1.11 Å and 3 B at 1.52 and 1.56 (×2) Å. One H lies 1.62 Å along the normal and 0.09 Å sideways from a site of N, with 1 C at 1.11 Å. One H lies 1.27 Å from the sheet's middle plane, in line with a site of N along the normal, with 1 N at 1.03 Å. The sheet bends by 0.4 Å across the cell.", "Bader_charges_e": ["C -2.08", "H +0.07", "H +0.43"], "one_electron_levels_in_the_gap_eV": {"HSE06": ["4.52: empty, 56% on B, 22% on H, 21% on N", "4.76: empty, 62% on B, 18% on H, 16% on N", "5.27: empty, 50% on B, 27% on N, 23% on H", "5.36: empty, 67% on B, 24% on N, 8% on H"], "r²SCAN+rVV10 with spin–orbit coupling": ["3.81 (×2): empty", "4.03 (×2): empty", "4.60 (×2): empty", "4.72 (×2): empty", "4.99 (×2): empty", "5.12 (×4): empty"]}, "charge_correction_eV": 0.93, "nearest_atoms": ["C 0.37 0.69 0.78", "H 0.36 0.64 1.88", "H -0.73 -1.33 -1.23", "N -0.85 -1.43 -0.21", "B 0.45 -0.75 0.29", "B -0.91 1.47 0.41", "B 1.69 1.47 0.48", "B -0.86 -2.96 -0.06", "B -2.17 -0.67 0.04", "N 1.65 -1.46 0.18", "N -2.14 0.73 0.18", "N -0.88 2.89 0.32", "N 1.65 2.89 0.37", "N 2.91 0.72 0.33", "N 0.39 -3.61 -0.02", "B 0.39 3.61 0.33", "B 2.91 -0.71 0.25", "N -3.36 -1.43 0.02", "N -2.11 -3.61 -0.03"], "next_states_found": [{"higher_by_eV": {"HSE06": 0.78}, "net_spin_μB": 0, "structure": "One C lies 0.05 Å sideways from a site of N, with 2 H at 1.12 Å and 3 B at 1.55 (×2) and 1.71 Å. One H lies 0.95 Å along the normal and 0.47 Å sideways from a site of N, with 1 C at 1.12 Å. One H lies 1.00 Å along the normal and 0.53 Å sideways from a site of N, with 1 C at 1.12 Å."}]}, {"charge": 0, "method": "HSE06", "net_spin_μB": 1, "structure": "One C lies 0.57 Å along the normal from a site of N, with 1 H at 1.10 Å and 3 B at 1.54 (×2) and 1.71 Å. One H lies 1.36 Å along the normal and 0.77 Å sideways from a site of N, with 1 B at 1.27 Å. One H lies 1.61 Å along the normal and 0.52 Å sideways from a site of N, with 1 C at 1.10 Å. The sheet bends by 0.3 Å across the cell.", "largest_moments_μB": ["C 0.23", "H 0.19", "B 0.13", "N 0.12", "N 0.12"], "Bader_charges_e": ["C -1.72", "H -0.40", "H +0.04"], "one_electron_levels_in_the_gap_eV": {"HSE06": ["0.45: up, filled, 48% on N, 20% on H, 16% on B, 16% on C", "2.20: down, empty, 31% on N, 28% on H, 21% on B, 19% on C"], "r²SCAN+rVV10 with spin–orbit coupling": ["0.47: filled", "1.41: empty", "5.16 (×2): empty"]}, "nearest_atoms": ["C -0.36 -0.21 0.73", "H 0.29 0.17 -1.30", "H 0.07 0.04 1.71", "B 0.87 0.50 -0.22", "B -0.36 -1.71 0.42", "B -1.67 0.54 0.42", "N 2.13 -0.23 -0.06", "N 0.87 1.96 -0.06", "N -1.64 1.96 0.19", "N 0.88 -2.40 0.19", "N -2.89 -0.21 0.32", "N -1.63 -2.40 0.32", "B 2.12 -1.67 0.05", "B -0.39 2.67 0.05", "B -2.87 -1.66 0.31"], "next_states_found": [{"higher_by_eV": {"HSE06": 0.12}, "net_spin_μB": 1, "structure": "One C lies 0.55 Å along the normal and 0.05 Å sideways from a site of N, with 1 H at 1.11 Å and 3 B at 1.55 (×2) and 1.59 Å. One H lies 1.63 Å along the normal and 0.35 Å sideways from a site of N, with 1 C at 1.11 Å. One H lies 1.74 Å from the sheet's middle plane, with 1 B at 1.38 Å. The sheet bends by 0.6 Å across the cell."}, {"higher_by_eV": {"HSE06": 0.9}, "net_spin_μB": 1, "structure": "One C lies 0.55 Å along the normal and 0.06 Å sideways from a site of N, with 1 H at 1.11 Å and 3 B at 1.54 and 1.56 (×2) Å. One H lies 1.65 Å along the normal and 0.14 Å sideways from a site of N, with 1 C at 1.11 Å. One H lies 1.44 Å from the sheet's middle plane, in line with a site of N along the normal, with 1 N at 1.06 Å. The sheet bends by 0.4 Å across the cell."}]}, {"charge": -1, "method": "HSE06", "net_spin_μB": 0, "structure": "One C lies 0.55 Å along the normal and 0.06 Å sideways from a site of N, with 1 H at 1.10 Å and 3 B at 1.52 (×2) and 1.63 Å. One H lies 1.54 Å along the normal and 0.93 Å sideways from a site of N, with 1 B at 1.24 Å. One H lies 1.60 Å along the normal and 0.56 Å sideways from a site of N, with 1 C at 1.10 Å. The sheet bends by 0.3 Å across the cell.", "Bader_charges_e": ["C -1.99", "H -0.66", "H -0.01"], "one_electron_levels_in_the_gap_eV": {"HSE06": ["0.07 (×2): filled, 67% on N, 20% on B, 7% on C, 6% on H", "0.36: filled, 51% on N, 25% on B, 14% on C, 10% on H", "0.63: filled, 80% on N, 18% on B", "1.96: filled, 42% on N, 23% on H, 21% on B, 14% on C"], "r²SCAN+rVV10 with spin–orbit coupling": ["0.12 (×4): filled", "0.42 (×2): filled", "0.65 (×2): filled", "1.92 (×2): filled"]}, "charge_correction_eV": 0.91, "nearest_atoms": ["C -0.39 -0.23 0.64", "H 0.36 0.21 -1.56", "H 0.03 0.02 1.62", "B 0.71 0.41 -0.38", "B -0.43 -1.73 0.38", "B -1.71 0.49 0.37", "N 2.06 -0.29 -0.13", "N 0.78 1.93 -0.13", "N -2.96 -0.25 0.25", "N -1.69 -2.44 0.25", "N -1.71 1.93 0.18", "N 0.81 -2.45 0.18", "B -2.93 -1.69 0.23", "B 2.05 -1.69 0.04", "B -0.44 2.62 0.04"], "next_states_found": [{"higher_by_eV": {"HSE06": 0.18}, "net_spin_μB": 0, "structure": "One C lies 0.57 Å along the normal and 0.05 Å sideways from a site of N, with 1 H at 1.11 Å and 3 B at 1.54 (×2) and 1.61 Å. One H lies 1.64 Å along the normal and 0.46 Å sideways from a site of N, with 1 C at 1.11 Å. One H lies 1.82 Å from the sheet's middle plane, leaning from its nearest atom, with 1 B at 1.24 Å. The sheet bends by 0.8 Å across the cell."}]}], "lowest_neutral_shapes_of_the_search": [{"method": "r²SCAN+rVV10, roughly, in the small cell", "above_the_lowest_eV": 0.0, "net_spin_μB": 1, "structure": "One C lies 0.61 Å along the normal from a site of N, with 1 H at 1.10 Å and 3 B at 1.54 (×2) and 1.75 Å. One H lies 1.40 Å along the normal and 0.78 Å sideways from a site of N, with 1 B at 1.25 Å. One H lies 1.63 Å along the normal and 0.55 Å sideways from a site of N, with 1 C at 1.10 Å. The sheet bends by 0.2 Å across the cell."}, {"method": "r²SCAN+rVV10, roughly, in the small cell", "above_the_lowest_eV": 0.17, "net_spin_μB": 1, "structure": "One C lies 0.54 Å along the normal and 0.05 Å sideways from a site of N, with 1 H at 1.11 Å and 3 B at 1.55 (×2) and 1.59 Å. One H lies 1.62 Å along the normal and 0.37 Å sideways from a site of N, with 1 C at 1.11 Å. One H lies 1.73 Å from the sheet's middle plane, leaning from its nearest atom, with 1 B at 1.36 Å. The sheet bends by 0.3 Å across the cell."}, {"method": "r²SCAN+rVV10, roughly, in the small cell", "above_the_lowest_eV": 0.7, "net_spin_μB": 1, "structure": "One C lies 1.14 Å along the normal and 0.24 Å sideways from a site of N, with 2 H at 1.09 and 1.11 Å and 2 B at 1.58 Å. From it, that site's other neighbours are 1 B at 2.46 Å. One H lies 1.65 Å along the normal and 0.79 Å sideways from a site of N, with 1 C at 1.09 Å. One H lies 2.01 Å along the normal and 0.85 Å sideways from a site of N, with 1 C at 1.11 Å. The sheet bends by 0.4 Å across the cell."}, {"method": "r²SCAN+rVV10, roughly, in the small cell", "above_the_lowest_eV": 1.02, "net_spin_μB": 1, "structure": "One C lies 0.55 Å along the normal and 0.05 Å sideways from a site of N, with 1 H at 1.11 Å and 3 B at 1.54 and 1.56 (×2) Å. One H lies 1.65 Å along the normal and 0.13 Å sideways from a site of N, with 1 C at 1.11 Å. One H lies 1.44 Å from the sheet's middle plane, in line with a site of N along the normal, with 1 N at 1.07 Å. The sheet bends by 0.3 Å across the cell."}], "the_same_neutral_atoms_as_another_defect": {"lower_by_eV": {"HSE06": 0.54, "r²SCAN+rVV10": 0.47}, "method": "HSE06", "net_spin_μB": 1, "structure": "One C lies on a site of N, with 3 B at 1.51 Å. One H lies 3.14 Å from the sheet's middle plane, leaning from its nearest atom, with 1 H at 0.75 Å. One H lies 3.80 Å from the sheet's middle plane, leaning from its nearest atom, with 1 H at 0.75 Å. No covalent bond's length joins the H₂ to the sheet."}, "run_times": ["r²SCAN+rVV10 single point in our DFT code (50 atoms): 9 s on 4 vCPUs (AMD EPYC).", "r²SCAN+rVV10 rough relaxations of the search, up to eight in turn, in our DFT code, 15 runs (52 atoms): 37 to 2,818 s each on 4 vCPUs (AMD EPYC 9755).", "relaxations with a learned potential, and not DFT (52 atoms): 4 s on one shared H100.", "relaxations with the learned potential PET-MAD, and not DFT (52 atoms): 153 s on 16 vCPUs (AMD EPYC).", "r²SCAN+rVV10 single point in our DFT code, 5 runs (162 to 164 atoms): 28 to 103 s each on 16 vCPUs (AMD EPYC, AMD EPYC 9755, Intel Xeon 6975P-C).", "r²SCAN+rVV10 relaxation in our DFT code, 10 runs (164 atoms): 130 to 1,331 s each on 16 vCPUs (AMD EPYC 9755, Intel Xeon 6975P-C).", "HSE06 single point in our DFT code (162 atoms): 16 s on one H200.", "HSE06 relaxation in our DFT code, 10 runs (164 atoms): 12 to 38 s each on one H100.", "r²SCAN+rVV10 search for a lower electronic state in our DFT code, 4 runs (164 atoms): 174 to 312 s each on 16 vCPUs (Intel Xeon 6975P-C, Intel Xeon Platinum 8124M).", "HSE06 search for a lower electronic state in our DFT code, 4 runs (164 atoms): 29 to 47 s each on one H100.", "screened hybrid single point in our DFT code (162 atoms): 33 s on one H200.", "screened hybrid single point with a search for a lower electronic state in our DFT code, 3 runs (164 atoms): 40 to 86 s each on one H100.", "rev-vdW-DF2 single point in our DFT code (162 atoms): 27 s on 16 vCPUs (AMD EPYC).", "rev-vdW-DF2 relaxation with a search for a lower electronic state in our DFT code, 3 runs (164 atoms): 146 to 341 s each on 16 vCPUs (AMD EPYC 9755, Intel Xeon 6975P-C, Intel Xeon Platinum 8124M).", "r²SCAN+rVV10 spin–orbit single point in our DFT code (162 atoms): 14 s on one H200.", "r²SCAN+rVV10 spin–orbit single point with a search for a lower electronic state in our DFT code, 3 runs (164 atoms): 11 to 21 s each on one H100."]}